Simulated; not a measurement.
{"formula": "C10H18O4S2", "space_group": "P2_1/c", "property": "effective masses", "method": {"name": "r²SCAN+rVV10 without spin–orbit coupling or phonons, as the bare bands' conductivity masses, averaged over each edge's carriers at 300 K", "program": "The DFT code and BoltzTraP2 26.3.1"}, "notes": ["A carrier's mass is the harmonic mean over directions.", "The distance to the next band is the least at one k-point, among the states within 0.1 eV of the edge.", "A density-of-states mass gives the effective density of states at 300 K, and can lie under the conductivity mass where a band isn't parabolic.", "Coordinates of k are in the reciprocal axes of the conventional cell.", "The remaining notes are on the crystal's structure and ground state.", "In a crystal of molecules, the gap in r²SCAN+rVV10 was typically 35 to 45% narrower than by G₀W₀ in our tests."], "structure": {"cell": {"a": 5.618, "b": 10.542, "c": 11.891, "beta": 117.89}, "sites": [["C", "4e", 0.1029, 0.0293, 0.0305], ["C", "4e", 0.1411, 0.2509, 0.2187], ["C", "4e", 0.3288, 0.0403, 0.323], ["C", "4e", 0.3546, 0.7196, 0.1546], ["C", "4e", 0.3738, 0.1573, 0.26], ["H", "4e", 0.051, 0.7059, 0.3438], ["H", "4e", 0.1351, 0.2168, 0.8045], ["H", "4e", 0.1354, 0.5047, 0.7625], ["H", "4e", 0.1706, 0.1666, 0.6716], ["H", "4e", 0.1892, 0.6517, 0.1244], ["H", "4e", 0.3263, 0.072, 0.4098], ["H", "4e", 0.3153, 0.7008, 0.702], ["H", "4e", 0.3648, 0.7557, 0.0711], ["H", "4e", 0.4905, 0.5289, 0.849], ["O", "4e", 0.3947, 0.2212, 0.0477], ["O", "4e", 0.385, 0.5196, 0.3473], ["S", "4e", 0.3999, 0.11, 0.1195]], "relaxed_in": "r²SCAN+rVV10", "starting_structure": "a measured one from the Crystallography Open Database"}, "values": {"electron_mass_mₑ": 23, "electron_masses_by_direction_mₑ": {"at 20° from a": 16, "at 20° from [101]": 26, "along b": 30}, "electron_density_of_states_mass_mₑ": 9.0, "effective_density_of_conduction_states_at_300_K_per_cm3": 6.8e+20, "conduction_bottom_at": "Γ", "distance_to_the_next_conduction_band_eV": 0.0, "hole_mass_mₑ": 6.3, "hole_masses_by_direction_mₑ": {"at 3° from c": 2.8, "along b": 13, "at 3° from the normal to the bc plane": 28}, "hole_density_of_states_mass_mₑ": 10, "effective_density_of_valence_states_at_300_K_per_cm3": 8.1e+20, "valence_top_at": "zone-boundary point k = (0.5, 0, 0)", "distance_to_the_next_valence_band_eV": 0.0}, "ground_state": {"method": "r²SCAN+rVV10", "program": "dft", "energy_above_hull_meV_per_atom": 224, "magnetic_order": "none"}, "notes_on_the_results": {"on_the_method": {"known_error": "We have no test on crystals of molecules or on bands as narrow as its electrons' and holes', whose masses depend strongly on the functional, and whose real carriers often hop as small polarons."}}, "run_times": {"this_property": ["r²SCAN+rVV10 single point with band energies, 7 runs (68 atoms, 16 k-points): from 8 s (bands at 1 k-point) to 48 s (bands at 320 k-points) on 16 vCPUs (AMD EPYC), summing to 3.3 min.", "BoltzTraP2, band interpolation and Boltzmann transport (68 atoms, 9 bands, 541 irreducible k-points): 13 s on 4 vCPUs (AMD EPYC).", "Together these used 54 vCPU-minutes."]}}